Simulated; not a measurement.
{"material": "amorphous Hf₀.₆Si₀.₄O₂ on monolayer WSe₂", "family": "amorphous insulators on monolayer channels", "design": {"channel": "WSe2", "host": "Hf", "guest": "Si", "share": 0.4, "nitrogen": 0}, "what": "one periodic stack of amorphous Hf₀.₆Si₀.₄O₂ and monolayer WSe₂, with two interfaces", "formula": "Hf25W12H8O88Se24Si17", "method": "A stack is periodic, with one perfect trigonal prismatic sheet of 12 formula units between the two faces of a film of the insulator. The film was melted and quenched alone by the learned potential PET-MAD, with every mass set to 25 u, and four hydrogens on each face, which extra anions balance (two H₂O in an oxide). Restraints kept it within 21 Å, the anions apart, and each hydrogen on an anion near its face. That potential, with D3's dispersion, laid the sheet on the film and set the stack's height. Then r²SCAN+rVV10 relaxed its atoms for up to about eight steps at Γ, and r²SCAN at one other k-point lined up the sheet and the film's middle by the potentials at their atoms. The insulator's edges are medians over 6 cells of the glass alone, which PET-MAD quenched and r²SCAN relaxed. They are from PBE0 with 1/ε∞ of exact exchange, in one snapshot of PET-MAD's zero-point and 300 K vibrations. The sheet is cut from the 2H crystal, as r²SCAN+rVV10 relaxes that. Its edges are the free sheet's in HSE06, each moved as spin–orbit coupling moves r²SCAN's. The code is our DFT code, but for the crystal, the spin–orbit shifts and the glass's ε∞, which are VASP's.", "check_against_measurements": {"summary": "This method failed its check, against 20 barriers for holes by photoemission on MoS₂ and WS₂ of one or more layers. A change of insulator was 1.31 eV off (root mean square), where 0.5 was allowed and predicting no change gives 1.28. The values were 1.0 eV off, and the worst, one each of TiO₂ and ZnO, 2.5 eV. Three changes of channel on silica were 0.95 eV off, against 0.57. Six conduction edges by internal photoemission were from 0.4 eV too low to 1.4 eV too high. These figures are from before hydrogen was tethered to the anions in the melt. The channel's gap, which the barrier for electrons subtracts, is unchecked, as are the density, the permittivity and the bonds.", "properties": {}}, "caveats": ["The barriers rest on the dipoles of the film's faces, which the potential and the assumed amount of hydrogen set, and the standard errors leave that out. The potential feels no long-range field, and nothing keeps a film unpolarised. So a stack's barriers are for the film's middle, between faces whose own can differ by 2 eV. An insulator that is grown on a sheet may meet it quite differently, and its screening of the sheet's gap isn't included.", "A stack has a gap if r²SCAN gives it over 0.3 eV at its one k-point. The others are averaged in, and the mean is unsound if they are the majority.", "By our own rule, a cell is partly crystallised if its cations' strongest Bragg peak is over half a perfect crystal's. Glassy ones have 0.15 to 0.4 of it, and some lie between.", "The hybrid's gaps of these glasses can miss those of real films by about 2 eV either way. Silica's is 9.9 eV against a measured 8.9 (Afanas'ev and Stesmans, 2000).", "The quick quench leaves defects in some films, such as molecules of water, or silicon with under four anions."], "this_stack": {"electron_barrier_ev": 1.275, "hole_barrier_ev": 4.339, "r2scan_gap_at_one_k_point_ev": 2.286}, "mean_of_all_stacks": {"electron_barrier_ev": 1.664, "hole_barrier_ev": 3.944, "percent_with_a_gap": 100.0}, "partly_crystallised": false, "strongest_bragg_peak_of_the_cations": 0.238, "closest_pair_across_without_hydrogen": {"atoms": "Se–O", "angstrom": 3.06}, "hydrogens_on_no_anion": 0, "oxygens_with_two_or_more_hydrogens": 1, "silicons_with_under_four_anions": 0, "quench_ps": 14.1, "structure_from_learned_potential": {"lattice_angstrom": [[11.424, 0.0, 0.0], [-5.712, 9.894, 0.0], [0.0, 0.0, 26.956]], "sites_fractional": [["W", 0.1615, 0.6725, 0.0553], ["Se", 0.8287, 0.3395, 0.9944], ["Se", 0.8284, 0.3399, 0.1183], ["W", 0.3284, 0.0066, 0.0558], ["Se", 0.9946, 0.6729, 0.9941], ["Se", 0.9946, 0.6741, 0.1164], ["W", 0.1613, 0.173, 0.0565], ["Se", 0.8278, 0.8402, 0.9943], ["Se", 0.8292, 0.8406, 0.1179], ["W", 0.3277, 0.5057, 0.0566], ["Se", 0.9954, 0.1734, 0.9946], ["Se", 0.995, 0.1735, 0.1183], ["W", 0.4956, 0.8416, 0.0566], ["Se", 0.162, 0.5054, 0.9943], ["Se", 0.1617, 0.5072, 0.1178], ["W", 0.4953, 0.3396, 0.0564], ["Se", 0.1624, 0.0077, 0.9941], ["Se", 0.1619, 0.0062, 0.1177], ["W", 0.6631, 0.6737, 0.0565], ["Se", 0.3283, 0.3393, 0.9952], ["Se", 0.3287, 0.3398, 0.1182], ["W", 0.8287, 0.0072, 0.0563], ["Se", 0.4952, 0.6749, 0.9962], ["Se", 0.4954, 0.6736, 0.118], ["W", 0.6625, 0.1735, 0.0564], ["Se", 0.3291, 0.8401, 0.9941], ["Se", 0.3269, 0.839, 0.1169], ["W", 0.8282, 0.5054, 0.0562], ["Se", 0.496, 0.1737, 0.9945], ["Se", 0.4946, 0.1724, 0.1178], ["W", 0.9952, 0.8413, 0.0555], ["Se", 0.6623, 0.5064, 0.995], ["Se", 0.662, 0.5064, 0.1179], ["W", 0.9946, 0.3396, 0.0563], ["Se", 0.6622, 0.0071, 0.9945], ["Se", 0.662, 0.0069, 0.1182], ["O", 0.6883, 0.0535, 0.6985], ["O", 0.5279, 0.3726, 0.7478], ["Hf", 0.5219, 0.8433, 0.6884], ["O", 0.1259, 0.9067, 0.4461], ["Si", 0.7661, 0.2502, 0.504], ["O", 0.355, 0.6876, 0.7942], ["O", 0.482, 0.8945, 0.4379], ["O", 0.068, 0.7929, 0.6264], ["O", 0.4054, 0.3866, 0.666], ["O", 0.4141, 0.9413, 0.699], ["Hf", 0.7513, 0.354, 0.2842], ["O", 0.3383, 0.3687, 0.5725], ["O", 0.1284, 0.4585, 0.5405], ["O", 0.7628, 0.9208, 0.4566], ["Hf", 0.0314, 0.4268, 0.6038], ["Hf", 0.9713, 0.0106, 0.7684], ["O", 0.7418, 0.3716, 0.3545], ["O", 0.9088, 0.288, 0.6615], ["Si", 0.8262, 0.94, 0.6463], ["O", 0.4364, 0.0026, 0.3443], ["O", 0.9898, 0.6538, 0.7083], ["Hf", 0.7213, 0.3803, 0.6004], ["O", 0.164, 0.3847, 0.6415], ["Hf", 0.8378, 0.1075, 0.3221], ["O", 0.1766, 0.0041, 0.3336], ["O", 0.4468, 0.1933, 0.5733], ["O", 0.4298, 0.9561, 0.5823], ["Si", 0.0426, 0.903, 0.5996], ["O", 0.1598, 0.4667, 0.7463], ["O", 0.4397, 0.95, 0.2207], ["O", 0.3759, 0.688, 0.2342], ["O", 0.6204, 0.9462, 0.3037], ["O", 0.9191, 0.0164, 0.2869], ["Si", 0.5215, 0.3581, 0.6898], ["O", 0.5218, 0.6072, 0.5889], ["Hf", 0.7049, 0.0705, 0.7788], ["Hf", 0.516, 0.8678, 0.3677], ["Hf", 0.2943, 0.2228, 0.7865], ["O", 0.9072, 0.1798, 0.7608], ["O", 0.4217, 0.384, 0.4686], ["O", 0.8923, 0.8777, 0.608], ["Si", 0.8194, 0.0714, 0.4315], ["O", 0.7731, 0.3614, 0.4656], ["Si", 0.7638, 0.1477, 0.6501], ["Si", 0.0426, 0.73, 0.4366], ["O", 0.5897, 0.8744, 0.5469], ["Hf", 0.7618, 0.7521, 0.4276], ["O", 0.5633, 0.2427, 0.2663], ["O", 0.9535, 0.1338, 0.3958], ["O", 0.0966, 0.6721, 0.4803], ["O", 0.1893, 0.785, 0.393], ["Si", 0.3173, 0.5553, 0.7596], ["Si", 0.0283, 0.651, 0.6523], ["O", 0.4099, 0.7403, 0.624], ["Si", 0.4604, 0.0771, 0.5439], ["O", 0.9242, 0.0082, 0.6938], ["O", 0.8878, 0.5117, 0.2473], ["O", 0.4024, 0.6196, 0.706], ["O", 0.6489, 0.5479, 0.4017], ["O", 0.666, 0.194, 0.6255], ["O", 0.4929, 0.5041, 0.9064], ["O", 0.8117, 0.4315, 0.7623], ["Hf", 0.054, 0.2933, 0.7129], ["Si", 0.1812, 0.6542, 0.3619], ["O", 0.3724, 0.602, 0.4558], ["O", 0.577, 0.7343, 0.3943], ["Hf", 0.537, 0.0567, 0.2769], ["O", 0.0962, 0.617, 0.3107], ["Hf", 0.4581, 0.5269, 0.4103], ["O", 0.6572, 0.4494, 0.5469], ["O", 0.6097, 0.6544, 0.4842], ["O", 0.7113, 0.2107, 0.8352], ["O", 0.6553, 0.4371, 0.6584], ["Si", 0.4447, 0.8244, 0.5726], ["O", 0.0421, 0.6652, 0.8224], ["Hf", 0.9886, 0.9042, 0.3119], ["O", 0.3157, 0.4253, 0.3617], ["Hf", 0.3211, 0.2209, 0.6146], ["O", 0.0733, 0.8926, 0.541], ["O", 0.8314, 0.1701, 0.4764], ["O", 0.7132, 0.0498, 0.3867], ["O", 0.1397, 0.5235, 0.4012], ["Hf", 0.536, 0.7919, 0.4807], ["O", 0.5908, 0.8569, 0.7572], ["O", 0.8117, 0.06, 0.6169], ["Si", 0.0262, 0.6455, 0.2631], ["O", 0.1518, 0.0548, 0.617], ["O", 0.4602, 0.3077, 0.8351], ["O", 0.5721, 0.7111, 0.836], ["Hf", 0.2859, 0.9988, 0.3854], ["O", 0.8753, 0.8293, 0.3691], ["Hf", 0.3674, 0.5313, 0.6339], ["O", 0.994, 0.2961, 0.3235], ["Si", 0.4333, 0.0793, 0.7214], ["O", 0.5538, 0.9429, 0.8334], ["O", 0.3491, 0.7301, 0.5266], ["O", 0.918, 0.8203, 0.7718], ["O", 0.8119, 0.9798, 0.8139], ["Hf", 0.1998, 0.5796, 0.4855], ["Hf", 0.5323, 0.5159, 0.8358], ["Hf", 0.9049, 0.637, 0.775], ["O", 0.4411, 0.1912, 0.6764], ["O", 0.8477, 0.3272, 0.5546], ["O", 0.1377, 0.603, 0.6394], ["Hf", 0.1212, 0.3425, 0.3795], ["O", 0.3132, 0.1681, 0.416], ["O", 0.3378, 0.7103, 0.3467], ["O", 0.673, 0.8275, 0.6601], ["O", 0.1258, 0.0987, 0.8173], ["Si", 0.1834, 0.9827, 0.5005], ["O", 0.9084, 0.5232, 0.618], ["O", 0.8869, 0.6961, 0.4565], ["O", 0.713, 0.5372, 0.8208], ["O", 0.1404, 0.6878, 0.2198], ["O", 0.7541, 0.1849, 0.2735], ["Hf", 0.7816, 0.4816, 0.4133], ["O", 0.9885, 0.7627, 0.2715], ["Hf", 0.5202, 0.4957, 0.5344], ["Hf", 0.6482, 0.3335, 0.7977], ["O", 0.575, 0.1546, 0.7538], ["O", 0.3195, 0.0774, 0.7571], ["O", 0.3362, 0.0057, 0.5033], ["O", 0.2046, 0.1344, 0.5029], ["Si", 0.5113, 0.7974, 0.8108], ["O", 0.1623, 0.2104, 0.7308], ["O", 0.3629, 0.4569, 0.7886], ["O", 0.9671, 0.6106, 0.3929], ["O", 0.607, 0.147, 0.5175], ["Si", 0.2748, 0.2452, 0.4584], ["O", 0.1755, 0.3031, 0.446], ["H", 0.2824, 0.662, 0.2271], ["H", 0.1133, 0.7037, 0.1877], ["H", 0.4193, 0.8551, 0.2215], ["H", 0.3777, 0.6819, 0.2699], ["H", 0.7603, 0.8903, 0.8281], ["H", 0.5021, 0.5863, 0.92], ["H", 0.1327, 0.7391, 0.8248], ["H", 0.651, 0.1457, 0.8594]]}, "structure_after_r2scan": {"lattice_angstrom": [[11.424, 0.0, 0.0], [-5.712, 9.894, 0.0], [0.0, 0.0, 26.956]], "sites_fractional": [["W", 0.1419, 0.6701, 0.0588], ["Se", 0.8089, 0.3374, 0.9978], ["Se", 0.8086, 0.3365, 0.1218], ["W", 0.3088, 0.0048, 0.0589], ["Se", 0.9745, 0.6701, 0.9973], ["Se", 0.976, 0.6715, 0.1209], ["W", 0.1423, 0.1707, 0.0597], ["Se", 0.8086, 0.8372, 0.9974], ["Se", 0.8095, 0.8377, 0.1215], ["W", 0.3085, 0.5033, 0.0595], ["Se", 0.9758, 0.1707, 0.9976], ["Se", 0.9754, 0.1705, 0.1216], ["W", 0.4764, 0.8386, 0.0593], ["Se", 0.142, 0.503, 0.9972], ["Se", 0.1421, 0.5041, 0.1212], ["W", 0.4759, 0.3377, 0.0597], ["Se", 0.142, 0.0047, 0.9972], ["Se", 0.1424, 0.0038, 0.1214], ["W", 0.6431, 0.6704, 0.0597], ["Se", 0.3087, 0.3365, 0.9977], ["Se", 0.309, 0.3375, 0.1217], ["W", 0.8089, 0.0041, 0.0595], ["Se", 0.476, 0.6716, 0.9984], ["Se", 0.4758, 0.671, 0.1213], ["W", 0.6421, 0.1704, 0.0596], ["Se", 0.3092, 0.8377, 0.997], ["Se", 0.3086, 0.8378, 0.1199], ["W", 0.8089, 0.5036, 0.06], ["Se", 0.4762, 0.1717, 0.9973], ["Se", 0.4751, 0.1702, 0.1215], ["W", 0.9758, 0.8379, 0.0592], ["Se", 0.6437, 0.5036, 0.9981], ["Se", 0.6423, 0.5038, 0.122], ["W", 0.9756, 0.3371, 0.0596], ["Se", 0.6428, 0.0048, 0.9973], ["Se", 0.6426, 0.0042, 0.1216], ["O", 0.694, 0.0551, 0.6968], ["O", 0.5341, 0.3753, 0.7467], ["Hf", 0.5268, 0.8459, 0.6867], ["O", 0.1281, 0.909, 0.4455], ["Si", 0.7709, 0.2516, 0.5023], ["O", 0.3582, 0.6878, 0.7936], ["O", 0.4916, 0.8941, 0.4388], ["O", 0.0725, 0.7929, 0.6258], ["O", 0.4167, 0.3959, 0.6646], ["O", 0.421, 0.9462, 0.6966], ["Hf", 0.7583, 0.3551, 0.2794], ["O", 0.3436, 0.3684, 0.5721], ["O", 0.1385, 0.4627, 0.5408], ["O", 0.7704, 0.9191, 0.4555], ["Hf", 0.0362, 0.4276, 0.6028], ["Hf", 0.9747, 0.0083, 0.7668], ["O", 0.7561, 0.3814, 0.3499], ["O", 0.9143, 0.2885, 0.6602], ["Si", 0.8312, 0.9407, 0.6446], ["O", 0.4407, 0.0059, 0.3457], ["O", 0.9919, 0.6537, 0.7074], ["Hf", 0.7264, 0.3816, 0.599], ["O", 0.1694, 0.3855, 0.6401], ["Hf", 0.8398, 0.1064, 0.3218], ["O", 0.176, 0.0007, 0.3318], ["O", 0.4491, 0.1953, 0.5728], ["O", 0.4302, 0.9573, 0.5798], ["Si", 0.0482, 0.9036, 0.5987], ["O", 0.1651, 0.4674, 0.7456], ["O", 0.439, 0.9404, 0.2244], ["O", 0.3837, 0.6784, 0.244], ["O", 0.6241, 0.9479, 0.3052], ["O", 0.9204, 0.0161, 0.2863], ["Si", 0.5301, 0.3641, 0.6887], ["O", 0.5192, 0.6121, 0.584], ["Hf", 0.7105, 0.0719, 0.7775], ["Hf", 0.5162, 0.8662, 0.3679], ["Hf", 0.3005, 0.2269, 0.7846], ["O", 0.9137, 0.1789, 0.7589], ["O", 0.4224, 0.3834, 0.4677], ["O", 0.8975, 0.8784, 0.6062], ["Si", 0.8253, 0.0704, 0.4314], ["O", 0.7794, 0.3598, 0.4618], ["Si", 0.7695, 0.149, 0.6486], ["Si", 0.0519, 0.7323, 0.4365], ["O", 0.5948, 0.8799, 0.5469], ["Hf", 0.7677, 0.751, 0.4254], ["O", 0.5683, 0.2434, 0.2645], ["O", 0.9603, 0.1321, 0.3963], ["O", 0.1076, 0.6757, 0.4801], ["O", 0.1956, 0.791, 0.3932], ["Si", 0.3233, 0.5567, 0.7584], ["Si", 0.032, 0.6506, 0.6517], ["O", 0.4126, 0.7437, 0.623], ["Si", 0.4639, 0.0811, 0.5424], ["O", 0.9307, 0.0093, 0.6918], ["O", 0.9001, 0.5098, 0.2429], ["O", 0.4064, 0.6222, 0.7047], ["O", 0.6553, 0.5463, 0.4004], ["O", 0.6718, 0.1951, 0.6236], ["O", 0.4886, 0.504, 0.9057], ["O", 0.8108, 0.4317, 0.7594], ["Hf", 0.0612, 0.2943, 0.7115], ["Si", 0.1752, 0.6523, 0.3627], ["O", 0.3811, 0.6026, 0.4553], ["O", 0.5829, 0.7339, 0.3921], ["Hf", 0.5407, 0.0579, 0.2775], ["O", 0.0959, 0.6149, 0.3102], ["Hf", 0.4653, 0.528, 0.4088], ["O", 0.6608, 0.4511, 0.5463], ["O", 0.6163, 0.6523, 0.4822], ["O", 0.7221, 0.2141, 0.833], ["O", 0.6636, 0.4409, 0.6569], ["Si", 0.4477, 0.8267, 0.5714], ["O", 0.0466, 0.6619, 0.8201], ["Hf", 0.9896, 0.9011, 0.3084], ["O", 0.3194, 0.4216, 0.3622], ["Hf", 0.3254, 0.2227, 0.6155], ["O", 0.08, 0.8936, 0.5402], ["O", 0.8348, 0.1677, 0.4766], ["O", 0.7184, 0.0504, 0.3873], ["O", 0.1443, 0.5224, 0.4017], ["Hf", 0.5447, 0.7916, 0.4814], ["O", 0.5914, 0.8584, 0.7555], ["O", 0.8175, 0.0613, 0.6153], ["Si", 0.0339, 0.6457, 0.2604], ["O", 0.1579, 0.0549, 0.6165], ["O", 0.4655, 0.3099, 0.8331], ["O", 0.5788, 0.7126, 0.8328], ["Hf", 0.2864, 0.0025, 0.3841], ["O", 0.8806, 0.8235, 0.3665], ["Hf", 0.371, 0.5337, 0.6323], ["O", 0.9957, 0.2961, 0.3245], ["Si", 0.4402, 0.0834, 0.7201], ["O", 0.5602, 0.9448, 0.8322], ["O", 0.3554, 0.7299, 0.5256], ["O", 0.9194, 0.8188, 0.7705], ["O", 0.8146, 0.9772, 0.8114], ["Hf", 0.2074, 0.5784, 0.4843], ["Hf", 0.5373, 0.5179, 0.8365], ["Hf", 0.9078, 0.6354, 0.7744], ["O", 0.4492, 0.197, 0.6751], ["O", 0.8535, 0.3309, 0.5523], ["O", 0.1414, 0.6018, 0.6398], ["Hf", 0.1252, 0.342, 0.379], ["O", 0.3053, 0.1701, 0.4143], ["O", 0.335, 0.7102, 0.3485], ["O", 0.6775, 0.8286, 0.6585], ["O", 0.13, 0.1038, 0.8142], ["Si", 0.1872, 0.9865, 0.4994], ["O", 0.9135, 0.5244, 0.6166], ["O", 0.8929, 0.6927, 0.4536], ["O", 0.7186, 0.5382, 0.821], ["O", 0.1584, 0.6973, 0.2216], ["O", 0.7579, 0.184, 0.2734], ["Hf", 0.7917, 0.4836, 0.4103], ["O", 0.99, 0.7589, 0.2689], ["Hf", 0.5228, 0.4948, 0.5328], ["Hf", 0.6521, 0.3352, 0.7977], ["O", 0.5807, 0.1567, 0.7528], ["O", 0.3248, 0.0812, 0.7548], ["O", 0.3418, 0.0132, 0.5008], ["O", 0.2039, 0.1362, 0.5022], ["Si", 0.5157, 0.7988, 0.8096], ["O", 0.1754, 0.2169, 0.7264], ["O", 0.3702, 0.4596, 0.7871], ["O", 0.9826, 0.6101, 0.3925], ["O", 0.6111, 0.1526, 0.5164], ["Si", 0.2723, 0.2482, 0.4581], ["O", 0.1753, 0.3108, 0.4483], ["H", 0.2972, 0.6457, 0.2277], ["H", 0.1686, 0.758, 0.1952], ["H", 0.4236, 0.8473, 0.2268], ["H", 0.3597, 0.6709, 0.2789], ["H", 0.7633, 0.8882, 0.8264], ["H", 0.4899, 0.5793, 0.9225], ["H", 0.1366, 0.6756, 0.8183], ["H", 0.6722, 0.1557, 0.8605]]}, "definitions": "The barrier for holes is the channel's valence edge less the insulator's, and that for electrons is the insulator's conduction edge less the channel's. By our own rule, the glass's valence edge passes over one filled level for every 20 anions, which in oxides usually puts it 0.2 to 0.7 eV under the highest, and with nitrogen can put it further. Its conduction edge passes over up to as many empty levels that are spread over fewer than ten atoms.", "run_times": ["r²SCAN and HSE06 on the channel in our DFT code, 2 runs (3 to 12 atoms): 24 to 45 s each on 16 vCPUs (AMD EPYC, Intel Xeon).", "melt, quench and vibrations of the glass with PET-MAD, 6 runs (105 atoms): 1,187 to 1,259 s each on 4 vCPUs (Intel Xeon).", "r²SCAN relaxation of the glass in our DFT code, 6 runs (105 atoms): 178 to 429 s each on 16 vCPUs (AMD EPYC, Intel Xeon).", "levels of the glass in our DFT code, once with HSE06 and twice with dielectric-dependent PBE0, 6 runs (105 atoms): 356 to 573 s each on 16 vCPUs (AMD EPYC, Intel Xeon).", "melt and quench of the film with PET-MAD, 16 runs (138 atoms): 2,014 to 2,903 s each on 4 vCPUs (AMD EPYC).", "relaxation of the sheet on the film with PET-MAD and D3, 16 runs (174 atoms): 457 to 804 s each on 4 vCPUs (AMD EPYC).", "r²SCAN+rVV10 relaxation of the stack in our DFT code, 16 runs (174 atoms): 129 to 276 s each on 16 vCPUs (AMD EPYC, Intel Xeon)."]}